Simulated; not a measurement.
{"formula": "FeNiPt2", "space_group": "P4/mmm", "property": "orbital make-up of the electronic states", "method": {"name": "r²SCAN, with Löwdin's projections of the states", "program": "our DFT code", "known_error": "In our tests on 61 crystals, our DFT code and VASP agreed within 0.05 eV on a centre and 1 point on a share nine times in ten, but another choice of orbitals often changes a share by 10 to 60% of itself, and typically moves a centre by 0.1 eV, or by 0.3 for an early metal's d and 0.7 for a metal's p."}, "notes": ["Our DFT code projects the states on free atoms' orbitals, made orthogonal by Löwdin's method, and our own script averages over energy, so counts and shares are approximate.", "A shell's centre is the mean energy of the middle 80% of its filled states, over all its element's atoms, and its marks are the means around their 10% and 90% points. Its count includes its share of the bonds, so a formally empty shell has one too.", "Energies are from the Fermi level, and states are counted down to −12 eV. A shell may have gaps between its marks, so its centre is a mean and needn't be a level. Weight in a distant band can pull a mark far out, and the centre too.", "Densities of states are of both spins, and are converged to about 5%, except beside narrow peaks and in dips. Those at the Fermi level are averaged over about 0.1 eV, so beside a steep edge they take in its tail.", "The rest of the states lies in shells that aren't named, such as most elements' outer s, or in no orbital, as between the atoms. Most metals' empty p shells aren't projected on, so their neighbours' counts and shares take in part of that weight.", "These states are calculated without spin–orbit coupling, which would split Pt 5d.", "The remaining notes are on the crystal's structure and ground state.", "r²SCAN can give a metal moments that are too large, or that the real one lacks, and can choose the wrong order."], "values": {"filled_shells": {"Fe 3d": {"electrons_per_atom": 6.4, "centre_eV": -4.14, "lower_mark_eV": -6.2, "upper_mark_eV": -1.4}, "Ni 3d": {"electrons_per_atom": 8.8, "centre_eV": -2.2, "lower_mark_eV": -4.5, "upper_mark_eV": -0.9}, "Pt 5d": {"electrons_per_atom": 9.0, "centre_eV": -3.93, "lower_mark_eV": -6.3, "upper_mark_eV": -1.4}}, "states_at_the_fermi_level_per_eV_per_atom": 0.54, "mean_states_per_eV_per_atom_in_ranges_from_the_fermi_level": {"−1.5 to 0 eV": 1.0, "−0.3 to 0 eV": 0.45, "0 to 0.3 eV": 0.76, "0 to 1.5 eV": 0.95}, "shares_at_the_fermi_level_percent": {"Ni 3d": 33, "Pt 5d": 29, "Fe 3d": 24, "the rest": 14}, "states_at_the_fermi_level_per_eV_per_atom_of_its_element": {"Fe 3d": 0.51, "Ni 3d": 0.72, "Pt 5d": 0.31}}, "structure": {"cell": {"a": 3.855, "c": 3.641}, "sites": [["Fe", "1a", 0, 0, 0], ["Ni", "1c", 0.5, 0.5, 0], ["Pt", "2e", 0, 0.5, 0.5]], "relaxed_in": "r²SCAN", "starting_structure": "a calculated one from the Materials Project"}, "ground_state": {"method": "r²SCAN", "program": "our DFT code", "energy_above_hull_meV_per_atom": 0, "magnetic_order": "ferromagnetic"}, "notes_on_the_results": {"notes": ["Within 1.5 eV of the Fermi level the density of states, per eV and atom and averaged over about 0.1 eV, is highest (1.85) at −1.45 eV. Within 1.5 eV of the Fermi level it is lowest (0.40) at −0.45 eV."]}, "run_times": {"this_property": ["Our DFT code, r²SCAN single point with density of states (4 atoms, 810 k-points, 5,202-point k-mesh for the density of states, spin-polarised): 37 s on 4 vCPUs (AMD EPYC)."]}}